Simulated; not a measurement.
{"formula": "Ba3PbCl4F4", "space_group": "P4mm", "property": "refractive index and optical absorption", "method": {"name": "r²SCAN by independent particles, moved to HSE06's gap, without excitons, local fields, phonons or spin–orbit coupling", "program": "dft", "known_error": "In our tests on 54 crystals with direct gaps over 1.2 eV, it missed the refractive index measured below the gap by 3% on average, while Abbe numbers were about a quarter too high, and absorption near the edge was often only half the measured."}, "notes": ["The onsets share the error of HSE06's gap. In our tests on ten halides of Tl or Pb, HSE06 without spin–orbit coupling missed the measured gap by 0.3 eV on average, either way.", "In our tests on five halides of Tl or Pb, HSE06's gap with the coupling was 0.4 to 1.0 eV narrower than the measured one.", "The remaining notes are on the crystal's structure and ground state.", "Without spin–orbit coupling, the gap in r²SCAN of a halide of Tl or Pb is typically about 10% too narrow.", "With spin–orbit coupling a gap in r²SCAN is usually too narrow, so it needn't be nearer the real one than the gap without."], "caution": "Some of these results are doubtful; see the notes after them.", "values": {"refractive_index_at_long_wavelengths": 1.79, "electronic_permittivity": 3.19, "refractive_index_at_589_nm": 1.82, "refractive_index_at_589_nm_by_polarisation": {"across c": 1.82, "along c": 1.8}, "birefringence_at_long_wavelengths": 0.021, "birefringence_at_589_nm": 0.023, "abbe_number": 39, "onset_of_direct_absorption_at_1_per_μm_eV": 5.62, "onset_above_band_gap_eV": 0.08, "onset_of_direct_absorption_at_10_per_μm_eV": 5.91, "direct_absorption_at_589_nm_per_μm": 0, "efficiency_of_an_ideal_solar_cell_0.5_μm_thick_by_direct_absorption_percent": 0.0}, "structure": {"cell": {"a": 4.34, "c": 14.426}, "sites": [["Ba", "1a", 0, 0, 0], ["Ba", "1a", 0, 0, 0.4894], ["Ba", "1b", 0.5, 0.5, 0.6989], ["Pb", "1b", 0.5, 0.5, 0.1991], ["Cl", "1a", 0, 0, 0.2676], ["Cl", "1a", 0, 0, 0.7752], ["Cl", "1b", 0.5, 0.5, 0.4143], ["Cl", "1b", 0.5, 0.5, 0.9255], ["F", "2c", 0.5, 0, 0.1039], ["F", "2c", 0.5, 0, 0.5947]], "relaxed_in": "r²SCAN", "starting_structure": "a calculated one, made by putting other elements into a structure from the Materials Project or the Crystallography Open Database and relaxing it with the learned potential PET-OMat"}, "ground_state": {"method": "r²SCAN", "program": "dft", "energy_above_hull_meV_per_atom": 9, "magnetic_order": "none"}, "notes_on_the_results": {"notes": ["Every transition is moved up by 0.62 eV, which makes the least direct gap 5.62 eV, as in HSE06. The band gap in HSE06 is 5.55 eV, and without phonons nothing is absorbed between the two.", "The transition across r²SCAN's least direct gap, at R, is allowed: its Kane energy 2|p|²/m is 2.51 eV, as a mean over polarisations (3.8 across c and 0.00 along c).", "The polarisations' onsets lie close together: their spread, from where one reaches 1 per μm to where all do, is 0.02 eV.", "Up to 13 eV, the mean ε₂, smoothed by 0.1 eV, has peaks of 3.0 at 6.6 eV, 4.9 at 9.0 eV, 4.3 at 10.2 eV and 3.0 at 12.1 eV.", "Spin–orbit coupling, which is left out, narrows the least direct gap by 0.66 eV, and may move the onsets by as much."]}, "run_times": {"this_property": ["HSE06 single point with band energies (12 atoms, 18 k-points, bands at 6 k-points): 12 s on 16 vCPUs (AMD EPYC).", "r²SCAN single point with independent-particle optics (12 atoms, 64 k-points, 16-point k-mesh for the optics, 116 bands, k·p interpolation between the k-points): 47 s on 4 vCPUs (Intel Xeon).", "r²SCAN single point with independent-particle optics (12 atoms, 64 k-points, 1 k-point for the optics, 45 empty bands): 30 s on 4 vCPUs (Intel Xeon).", "Together these used 8.3 vCPU-minutes."]}}